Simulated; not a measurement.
{"formula": "Ca2SiS4", "space_group": "Fddd", "property": "spin–orbit splittings at the band edges", "method": {"name": "r²SCAN with spin–orbit coupling", "program": "dft", "known_error": "In our tests on 11 semiconductors with no atom heavier than tellurium, r²SCAN's split-off energies were typically 5% under the measured ones (in Carrier and Wei, arXiv:cond-mat/0403409), while its gaps are usually too narrow, and its spin splittings have had only one test against measurement (Sakano et al., arXiv:1205.3005)."}, "notes": ["The bands, and so the gap, were made self-consistent with spin–orbit coupling, with no atom moved.", "The crystal has an inversion, which with time reversal keeps every level twofold, so no band's spins are split.", "Coordinates of k are in the reciprocal axes of the conventional cell.", "The remaining notes are on the crystal's structure and ground state.", "The gap in r²SCAN is typically 20 to 30% too narrow, by our tests."], "caution": "The crystal's structure or ground state is in some doubt; see the notes after the results.", "structure": {"origin_choice": 2, "cell": {"a": 7.457, "b": 12.039, "c": 15.099}, "sites": [["Ca", "16f", 0.125, 0.4269, 0.125], ["Si", "8a", 0.125, 0.125, 0.125], ["S", "32h", 0.0384, 0.2646, 0.4497]], "relaxed_in": "r²SCAN", "starting_structure": "a calculated one from the Alexandria database"}, "values": {"r²SCAN_gap_without_the_coupling_eV": 3.01, "r²SCAN_gap_with_the_coupling_eV": 3.01, "valence_top_at": "near k = (0, 0.53, 0.02)", "conduction_bottom_at": "Γ", "valence_spin_splitting_meV": 0, "valence_spin_splitting_coefficient_α_eV_Å": 0, "conduction_spin_splitting_meV": 0, "conduction_spin_splitting_coefficient_α_eV_Å": 0}, "ground_state": {"method": "r²SCAN", "program": "dft", "energy_above_hull_meV_per_atom": 54, "magnetic_order": "none"}, "notes_on_the_results": {"notes": ["Without the coupling, neither edge is a threefold level that lies clear of the other bands, so no split-off energy is given.", "The remaining notes are on the crystal's structure and ground state.", "The crystal lies 54 meV per atom above another structure of this formula, one from the Materials Project in space group Pnma."]}, "run_times": {"this_property": ["r²SCAN+SOC single point with band energies (14 atoms, 32 k-points, with a search for the band edges over many further k-points): 15 s on 16 vCPUs (AMD EPYC)."]}}